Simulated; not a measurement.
{"formula": "Ba2Sr2BiSbO", "space_group": "I4mm", "property": "effective masses", "method": {"name": "r²SCAN+rVV10 without spin–orbit coupling or phonons, as the bare bands' conductivity masses, averaged over each edge's carriers at 300 K", "program": "The DFT code and BoltzTraP2 26.3.1"}, "notes": ["A carrier's mass is the harmonic mean over directions.", "The distance to the next band is the least at one k-point, among the states within 0.1 eV of the edge.", "Spin–orbit coupling on its heavy atoms can change the masses markedly.", "Coordinates of k are in the reciprocal axes of the conventional cell.", "The remaining notes are on the crystal's structure and ground state.", "The ground state's two gaps alone don't show whether spin–orbit coupling has inverted the bands.", "Without spin–orbit coupling, the gap in r²SCAN+rVV10 of a compound of Pb, Bi or Po can be far wider than the real one, as it is in PbTe and Bi₂Te₃.", "With spin–orbit coupling a gap in r²SCAN+rVV10 is usually too narrow, unless the bands are inverted, so it needn't be nearer the real one than the gap without."], "caution": "Some of these results are doubtful; see the notes after them.", "values": {"electron_mass_mₑ": 0.22, "electron_masses_by_direction_mₑ": {"in the ab plane": 0.16, "along c": 1.0}, "electron_density_of_states_mass_mₑ": 0.27, "effective_density_of_conduction_states_at_300_K_per_cm3": 3.6e+18, "conduction_bottom_at": "zone-boundary point k = (0, 0, 1)", "distance_to_the_next_conduction_band_eV": 0.99, "hole_mass_mₑ": 0.3, "hole_masses_by_direction_mₑ": {"in the ab plane": 0.2, "along c": 3.5}, "hole_density_of_states_mass_mₑ": 0.86, "effective_density_of_valence_states_at_300_K_per_cm3": 2e+19, "valence_top_at": "zone-boundary point k = (0, 0, 1)", "distance_to_the_next_valence_band_eV": 0.0}, "structure": {"cell": {"a": 5.078, "c": 18.033}, "sites": [["Ba", "2a", 0, 0, 0], ["Ba", "2a", 0, 0, 0.3345], ["Sr", "4b", 0, 0.5, 0.1631], ["Bi", "2a", 0, 0, 0.798], ["Sb", "2a", 0, 0, 0.5322], ["O", "2a", 0, 0, 0.1591]], "relaxed_in": "r²SCAN+rVV10", "starting_structure": "a calculated one from the Open Quantum Materials Database"}, "ground_state": {"method": "r²SCAN+rVV10", "program": "dft", "energy_above_hull_meV_per_atom": 0, "magnetic_order": "none"}, "notes_on_the_results": {"notes": ["Two bands meet at the valence top.", "Spin–orbit coupling may invert these bands, which would make these masses false."], "on_the_method": {"known_error": "Spin–orbit coupling takes much of this crystal's gap, so these masses can be far off, which our tests don't cover."}}, "run_times": {"this_property": ["r²SCAN+rVV10 single point with band energies, 3 runs (7 atoms, 100 k-points): from 9 s (bands at 1 k-point) to 49 s (bands at 54 k-points) on 4 vCPUs, summing to 76 s.", "r²SCAN+rVV10 single point with band energies, 4 runs (7 atoms, 100 k-points): from 12 s (bands at 96 k-points) to 21 s (bands at 320 k-points) on 16 vCPUs, summing to 63 s.", "BoltzTraP2, band interpolation and Boltzmann transport (7 atoms, 4 bands, 375 irreducible k-points): 9 s on 4 vCPUs (Intel Xeon).", "Together these used 22 vCPU-minutes."]}}